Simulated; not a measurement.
{"formula": "CsSb2F7", "space_group": "C2/c", "property": "phonon spectrum", "method": {"name": "harmonic phonons by finite displacements in r²SCAN", "program": "The DFT code for the forces and phonopy 4.13 for the interpolation, with our own scripts for the force constants and sums", "known_error": "In our tests of r²SCAN on insulators without moments, the highest optical frequency at Γ, without any longitudinal shift, was typically 1.3% from the measured one (91 crystals) and the entropy at 298 K 1.2% (62), with nine in ten within about 6 and 4%, but one soft polar mode was 30% too low."}, "notes": ["The force constants are from frozen waves at 6 distinct wavevectors, on a superlattice that is at least 11 Å across.", "The LO–TO splitting is from Born charges and ε∞ found by perturbation theory with r²SCAN.", "The optical frequencies at Γ are without the shift of the longitudinal modes.", "The sums over the modes are given whether or not the crystal survives to each temperature, and leave out anharmonicity and thermal expansion.", "An instability between the calculated wavevectors could be missed, as could a weak one to a uniform strain.", "The Debye temperature is that of a Debye spectrum with the same mean frequency, and can lie far from the usual one, which rests on the sound waves.", "Wavevectors q are in the reciprocal axes of the conventional cell.", "The values leave out spin–orbit coupling.", "The remaining notes are on the crystal's structure and ground state.", "The gap of a halide in r²SCAN is typically 25 to 35% too narrow, by our tests."], "caution": "Some of these results are doubtful; see the notes after them.", "structure": {"cell": {"a": 19.306, "b": 6.877, "c": 5.516, "beta": 90.44}, "sites": [["Cs", "4c", 0.25, 0.25, 0], ["Sb", "8f", 0.0814, 0.2324, 0.5332], ["F", "4e", 0, 0.9203, 0.25], ["F", "8f", 0.0814, 0.3799, 0.8369], ["F", "8f", 0.1316, 0.0198, 0.6961], ["F", "8f", 0.1777, 0.3317, 0.4955]], "relaxed_in": "r²SCAN", "starting_structure": "a measured one from the Crystallography Open Database"}, "values": {"has_imaginary_modes": false, "highest_frequency_cm-1": 572, "optical_frequencies_at_gamma_cm-1": [42, 43, 45, 53, 54, 57, 59, 63, 66, 68, 68, 72, 77, 81, 83, 92, 96, 100, 107, 120, 123, 127, 130, 141, 146, 153, 162, 173, 200, 211, 219, 225, 236, 239, 243, 248, 257, 263, 275, 281, 283, 290, 302, 324, 341, 451, 451, 460, 466, 471, 473, 504, 514, 516, 552, 559, 561], "highest_longitudinal_frequency_at_gamma_cm-1": 569, "frequencies_at_zone_boundary_cm-1": {"q = (1, 0, 0)": [23, 25, 26, 29, 45, 47, 50, 51, 58, 59, 61, 61, 68, 71, 76, 78, 83, 89, 90, 97, 100, 107, 119, 128, 131, 132, 142, 145, 156, 158, 175, 198, 212, 219, 225, 234, 239, 240, 257, 267, 272, 282, 283, 293, 295, 303, 324, 363, 452, 463, 463, 463, 466, 479, 510, 514, 551, 554, 560, 560], "q = (1/2, 1/2, 0)": [27, 34, 36, 38, 42, 48, 51, 53, 57, 59, 60, 65, 70, 71, 72, 75, 83, 90, 91, 96, 102, 106, 112, 126, 130, 133, 141, 144, 153, 159, 165, 194, 214, 223, 230, 236, 240, 244, 262, 263, 271, 273, 276, 287, 300, 300, 321, 327, 454, 463, 473, 473, 496, 500, 507, 515, 538, 540, 556, 558], "q = (0, 0, 1/2)": [32, 32, 38, 38, 48, 48, 55, 55, 58, 58, 59, 59, 72, 72, 78, 78, 84, 84, 101, 101, 114, 114, 126, 126, 135, 135, 150, 150, 159, 159, 174, 174, 225, 225, 236, 236, 244, 244, 247, 247, 266, 266, 287, 287, 295, 295, 324, 324, 458, 458, 471, 471, 485, 485, 496, 496, 543, 543, 571, 571], "q = (1, 0, 1/2)": [34, 34, 43, 43, 46, 46, 50, 50, 55, 55, 63, 63, 70, 70, 78, 78, 84, 84, 104, 104, 114, 114, 126, 126, 134, 134, 154, 154, 156, 156, 175, 175, 226, 226, 231, 231, 242, 242, 249, 249, 270, 270, 283, 283, 296, 296, 324, 324, 458, 458, 471, 471, 487, 487, 498, 498, 541, 541, 571, 571], "q = (1/2, 1/2, 1/2)": [34, 38, 39, 40, 46, 49, 53, 54, 59, 59, 64, 67, 72, 74, 76, 79, 86, 90, 100, 102, 105, 106, 121, 122, 137, 138, 150, 153, 156, 159, 173, 174, 219, 222, 226, 232, 242, 244, 250, 252, 267, 274, 280, 284, 298, 298, 327, 329, 456, 457, 458, 459, 483, 489, 490, 496, 545, 546, 568, 570]}, "dispersion_cm-1": {"(ζ, 0, 0)": {"ζ = 0": [0, 0, 0, 42, 45, 46, 53, 54, 59, 59, 63, 68, 68, 68, 72, 80, 83, 92, 94, 96, 100, 107, 120, 123, 129, 130, 141, 146, 154, 162, 173, 200, 211, 219, 232, 236, 239, 243, 256, 263, 275, 281, 283, 290, 296, 302, 324, 363, 451, 460, 463, 466, 471, 473, 510, 514, 552, 552, 559, 561], "ζ = 1/2*": [13, 13, 25, 36, 38, 47, 52, 58, 58, 59, 62, 64, 69, 70, 72, 79, 84, 90, 92, 97, 100, 107, 120, 126, 130, 131, 142, 145, 155, 160, 174, 199, 211, 219, 231, 233, 239, 242, 257, 265, 274, 282, 282, 292, 295, 302, 324, 363, 452, 461, 463, 466, 467, 477, 510, 514, 551, 553, 559, 560], "ζ = 1": [23, 25, 26, 29, 45, 47, 50, 51, 58, 59, 61, 61, 68, 71, 76, 78, 83, 89, 90, 97, 100, 107, 119, 128, 131, 132, 142, 145, 156, 158, 175, 198, 212, 219, 225, 234, 239, 240, 257, 267, 272, 282, 283, 293, 295, 303, 324, 363, 452, 463, 463, 463, 466, 479, 510, 514, 551, 554, 560, 560]}, "(0, ζ, 0)": {"ζ = 0": [0, 0, 0, 43, 45, 46, 53, 54, 57, 61, 63, 66, 68, 68, 72, 77, 81, 83, 94, 96, 100, 107, 120, 124, 127, 130, 146, 149, 153, 162, 174, 200, 219, 225, 236, 239, 239, 243, 248, 257, 264, 275, 281, 283, 300, 302, 324, 341, 451, 460, 463, 466, 473, 504, 514, 516, 538, 552, 559, 561], "ζ = 1/2*": [27, 33, 39, 39, 41, 46, 50, 51, 57, 62, 64, 66, 66, 71, 71, 75, 85, 89, 91, 96, 102, 106, 112, 126, 130, 133, 141, 144, 153, 160, 165, 194, 214, 224, 234, 235, 237, 244, 258, 267, 272, 273, 276, 287, 296, 302, 321, 327, 455, 463, 472, 474, 495, 502, 506, 516, 538, 541, 555, 558], "ζ = 1": [23, 25, 26, 29, 45, 47, 50, 51, 58, 59, 61, 61, 68, 71, 76, 78, 83, 89, 90, 97, 100, 107, 119, 128, 131, 132, 142, 145, 156, 158, 175, 198, 212, 219, 225, 234, 239, 240, 257, 267, 272, 282, 283, 293, 295, 303, 324, 363, 452, 463, 463, 463, 466, 479, 510, 514, 551, 554, 560, 560]}, "(0, 0, ζ)": {"ζ = 0": [0, 0, 0, 42, 43, 45, 53, 54, 57, 59, 63, 68, 68, 72, 72, 78, 82, 83, 92, 96, 100, 109, 120, 123, 128, 130, 141, 146, 158, 162, 173, 200, 211, 219, 236, 239, 243, 248, 249, 263, 275, 279, 281, 283, 290, 302, 324, 343, 451, 460, 466, 466, 471, 473, 504, 514, 552, 559, 561, 563], "ζ = 1/4*": [16, 23, 28, 42, 45, 46, 51, 52, 58, 59, 59, 67, 69, 73, 74, 80, 84, 90, 96, 97, 107, 112, 118, 130, 132, 137, 137, 144, 158, 161, 171, 192, 217, 223, 234, 238, 239, 247, 251, 258, 270, 271, 284, 287, 291, 300, 322, 334, 454, 460, 465, 472, 476, 481, 498, 512, 539, 553, 566, 570], "ζ = 1/2": [32, 32, 38, 38, 48, 48, 55, 55, 58, 58, 59, 59, 72, 72, 78, 78, 84, 84, 101, 101, 114, 114, 126, 126, 135, 135, 150, 150, 159, 159, 174, 174, 225, 225, 236, 236, 244, 244, 247, 247, 266, 266, 287, 287, 295, 295, 324, 324, 458, 458, 471, 471, 485, 485, 496, 496, 543, 543, 571, 571]}}, "density_of_states": {"bin_width_cm-1": 40, "percent_of_modes": [6, 21, 12, 11, 4, 8, 10, 6, 3, 0, 0, 7, 6, 4, 3]}, "mean_frequency_cm-1": 221, "mean_frequency_by_element_cm-1": {"Cs": 58, "Sb": 155, "F": 263}, "debye_temperature_of_the_mean_frequency_K": 423, "widest_gap_cm-1": 85, "branch_groups": [{"branches": 32, "range_cm-1": [0, 200], "kinetic_energy_percent": {"F": 53, "Sb": 28, "Cs": 19}}, {"branches": 14, "range_cm-1": [211, 303], "kinetic_energy_percent": {"F": 89, "Sb": 11}}, {"branches": 2, "range_cm-1": [321, 366], "kinetic_energy_percent": {"F": 99}}, {"branches": 12, "range_cm-1": [451, 572], "kinetic_energy_percent": {"F": 87, "Sb": 13}}], "zero_point_energy_meV_per_atom": 41.0, "vibrational_free_energy_meV_per_atom": {"50 K": 40, "100 K": 35, "200 K": 15, "298 K": -15, "600 K": -147, "1000 K": -380}, "vibrational_entropy_J_per_K_mol_atoms": {"50 K": 5.8, "100 K": 13.3, "200 K": 24.9, "298 K": 33.2, "600 K": 49.5, "1000 K": 61.9}, "isochoric_heat_capacity_J_per_K_mol_atoms": {"50 K": 8.1, "100 K": 13.8, "200 K": 19.5, "298 K": 22.0, "600 K": 24.1, "1000 K": 24.6}, "isochoric_specific_heat_at_298_K_J_per_g_K": 0.431, "mean_on_site_force_constant_N_per_m": {"Cs": 31, "Sb": 335, "F": 106}, "rms_displacement_along_one_axis_at_298_K_Å": null, "rms_displacement_along_one_axis_at_0_K_Å": null, "rms_displacement_by_axis_at_298_K_Å": null}, "ground_state": {"method": "r²SCAN", "program": "dft", "energy_above_hull_meV_per_atom": 0, "magnetic_order": "none"}, "notes_on_the_results": {"notes": ["No mode is imaginary at the wavevectors that were calculated. Between them the interpolation dips to 6i cm⁻¹ in a few modes, which is probably its own error. Calculated directly at q = (3/8, 1/8, 1/8), where it gave 6i, the lowest mode is 15 cm⁻¹.", "The zone's boundary is listed only where a wave doubles the cell. The softest mode there has 45% of its kinetic energy on Cs, 29% on F and 26% on Sb, and moves the atoms mostly along c.", "The displacements are unsettled and may be far off, and the sums at 50 to 200 K are less sure than the rest, since they rest on the longest waves, which the interpolation makes too soft.", "The dispersion's lines are in the reciprocal axes of the conventional cell, and run from Γ up to the wave that doubles the primitive cell. A point with * is interpolated, which is least sure for the lowest branches, and can make a real mode imaginary. At ζ = 0 the longitudinal modes have their shift for that direction. Here the interpolation may well make the lowest modes too soft."]}, "run_times": {"this_property": ["r²SCAN single point, 2 runs (20 atoms, 48 k-points): 26 to 29 s each on 4 vCPUs (AMD EPYC).", "r²SCAN single point, 175 runs: from 5 s (20 atoms, 48 k-points) to 1.9 min (160 atoms, 6 k-points) on 16 vCPUs (AMD EPYC), summing to 85 min.", "r²SCAN DFPT permittivity and Born charges with their ground state (20 atoms, 24 k-points, further k-points of its own for the field's response): 17 s on 16 vCPUs (AMD EPYC).", "phonopy, phonon spectrum and thermal properties from given force constants (20 atoms): 7 s on 4 vCPUs (AMD EPYC).", "phonopy, phonon density of states from given force constants (20 atoms): 4 s on 4 vCPUs (AMD EPYC).", "phonopy, phonon dispersion from given force constants (20 atoms): 2 s on 4 vCPUs (AMD EPYC).", "Together these used 23 vCPU-hours."]}}